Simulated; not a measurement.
{"formula": "NiNbO4", "space_group": "P2/c", "property": "relaxed structure and formation energy", "method": {"name": "r²SCAN+U (U = 2.4 eV on Ni)", "program": "dft", "known_error": "On oxides and halides with a U in our tests, it missed measured formation enthalpies by 0.03 eV per atom and volumes by 1% on average. Its competing phases and elements may have used one too. Put on one zero, their energies agreed within 0.13 meV per atom in nine of ten, but about one magnetic run in fifty ended in another state."}, "notes": ["A learned potential took the relaxation's first steps, and DFT finished it. No distortion of lower symmetry was looked for, except any that an order of spins or orbitals brings, so the crystal may be unstable against one.", "The hull is built from a list of measured and predicted phases of these elements, in the same method. Most of those were relaxed by a learned potential and then loosely by DFT, which in a few left the potential's cell as it was.", "The energies of the metals with a U, and of O₂, F₂ and Cl₂, each have a shift that is fitted to measured formation enthalpies.", "A label such as O1 counts that element's sites, in the structure's order.", "The formation energy is relative to Ni's fitted energy, bcc Nb and O₂'s fitted energy.", "In our tests on oxides, the gap in r²SCAN with a U missed measured ones by 0.5 eV on average, and was about as often too wide as too narrow.", "r²SCAN+U can choose the wrong magnetic order, or give one to a crystal that really has none."], "caution": "Some of these results are doubtful; see the notes after them.", "values": {"formation_energy_eV_per_atom": -2.087, "energy_above_hull_meV_per_atom": 109, "band_gap_eV": 0.19, "gap_is_direct": false, "least_direct_gap_eV": 0.47, "density_g_per_cm3": 5.75, "volume_Å3_per_atom": 10.37, "magnetic_order": "ferromagnetic", "kind_of_order_is_decided_in_this_method": true, "net_moment_μB_per_formula_unit": 1.0, "dimensions_of_bonding": 3, "is_polar": false, "nearest_neighbours_Å": {"Ni–O": 1.88, "Nb–O": 1.9}, "neighbours": {"Ni": "6 O (2 at 1.88, 2 at 1.92 and 2 at 2.08 Å) [NiO₆ octahedron, uneven bonds, angles 81 to 96°]", "Nb": "6 O (2 at 1.90, 2 at 1.97 and 2 at 2.15 Å) [NbO₆ octahedron, uneven bonds, angles 76 to 106°]", "O1": "2 Ni at 1.88 and 2.08 Å and 1 Nb at 1.90 Å", "O2": "1 Ni at 1.92 Å and 2 Nb at 1.97 and 2.15 Å"}, "shortest_distances_of_other_pairs_Å": {"Ni–Ni": 3.01, "Nb–Nb": 3.26, "Ni–Nb": 3.38}, "lowest_mixture_of_other_formulas": [{"formula": "NiNb2O6", "space_group": "Pbcn", "share_of_atoms": 0.75, "formation_energy_eV_per_atom": -2.65, "structure_is_from": "the Materials Project"}, {"formula": "Ni7O8", "space_group": "Fm-3m", "share_of_atoms": 0.179, "formation_energy_eV_per_atom": -1.166, "structure_is_from": "our own calculations"}, {"formula": "O2", "share_of_atoms": 0.071}], "energy_above_that_mixture_meV_per_atom": 109}, "structure": {"cell": {"a": 4.539, "b": 5.45, "c": 5.043, "beta": 94.22}, "sites": [["Ni", "2e", 0, 0.1501, 0.25], ["Nb", "2f", 0.5, 0.6889, 0.25], ["O", "4g", 0.231, 0.1024, 0.9116], ["O", "4g", 0.2686, 0.3867, 0.4145]], "relaxed_in": "r²SCAN+U (U = 2.4 eV on Ni)", "before_relaxation": {"source": "a calculated one from the Alexandria database", "space_group": "P2/c", "cell": {"a": 4.624, "b": 5.709, "c": 5.068, "beta": 91.36}, "sites": [["Ni", "2e", 0, 0.1513, 0.25], ["Nb", "2f", 0.5, 0.6847, 0.25], ["O", "4g", 0.2304, 0.1134, 0.9192], ["O", "4g", 0.2741, 0.3876, 0.4191]]}}, "notes_on_the_results": {"notes": ["Through its 6 O, Ni shares edges with 2 Ni, and corners with 8 Nb. Through its 6 O, Nb shares edges with 2 Nb, and corners with 8 Ni.", "Another structure of this formula, one built by analogy with a form of FeNbO₄, in space group C2/m, lies 4 meV per atom below the crystal, which counts as a tie, and its volume is about 18% larger.", "Occupations of the d shells' natural orbitals, out of 1 for each spin, with U = 2.4 eV on Ni: Ni, majority 1.00, 0.99 × 2, 0.98, 0.64 and minority 1.00 × 2, 0.99, 0.32, 0.20.", "The electrons with a U may settle in several states, and this is the lowest that a search found in this cell.", "The band gap is indirect, from a point near k = (0.3, 0, 0.16) to Γ. Both edges of the gap belong to the majority spin. The least direct gap within one spin lies at a point near k = (0.35, 0, 0.37). Here k is in the reciprocal axes of the conventional cell."]}, "run_times": {"relaxation_and_ground_state": ["The learned potential PET-OMat, first guess at the structure, which DFT may not use (12 atoms): 11 s on 4 vCPUs (Intel Xeon).", "r²SCAN+U single point, 12 runs (12 atoms): from 7 s (96 k-points, light settings) to 23 s (60 k-points, spin-polarised) on 4 vCPUs (AMD EPYC), summing to 3.0 min.", "r²SCAN+U single point, 15 runs (spin-polarised): from 9 s (24 atoms, 48 k-points, light settings) to 27 s (24 atoms, 168 k-points) on 16 vCPUs (AMD EPYC), summing to 3.6 min.", "r²SCAN+U search for the lowest filling of the orbitals, 3 runs (12 atoms, spin-polarised, light settings): from 12 s (24 k-points) to 37 s (3×3×3 k-mesh) on 4 vCPUs (AMD EPYC), summing to 84 s.", "r²SCAN+U relaxation, 3 runs (spin-polarised): from 34 s (12 atoms, 300 k-points, 11 steps) to 39 s (24 atoms, 168 k-points, 5 steps) on 16 vCPUs (AMD EPYC), summing to 1.8 min.", "r²SCAN+U single point with band energies, 3 runs (12 atoms, 336 k-points, spin-polarised): from 13 s (bands at 25 k-points) to 22 s (bands at 285 k-points) on 16 vCPUs (AMD EPYC), summing to 50 s.", "Together these used 2.0 vCPU-hours."]}}